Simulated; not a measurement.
{"formula": "Si2TeSe3", "space_group": "Cm", "property": "electronic permittivity and Born charges", "method": {"name": "HSE06 perturbation theory, with the ions held, on the structure from r²SCAN+rVV10", "program": "dft", "known_error": "In our tests of HSE06 on 19 crystals without moments, the electronic permittivity was typically 2% from the measured one, and at worst 35% too low."}, "notes": ["The indices and the reflectance, at normal incidence, hold well below the gap and above the vibrations, and the polarisability is by Clausius and Mossotti's relation. A single permittivity is a mean over directions, and the single index and the reflectance follow from the mean electronic permittivity. The principal indices are listed lowest first, and the birefringence is their spread.", "Tensors have x along a and y in the plane of a and b, and a Born tensor is that of the atom at its site's listed position, with a row for each direction of the field. An element's sites are numbered in the structure's order.", "The structure's stability wasn't tested in HSE06.", "The values leave out spin–orbit coupling.", "The remaining notes are on the crystal's structure and ground state.", "The gap in r²SCAN+rVV10 is typically 20 to 30% too narrow, by our tests."], "caution": "Some of these results are doubtful; see the notes after them.", "values": {"electronic_permittivity": 5.11, "refractive_index": 2.26, "principal_refractive_indices": [2.026, 2.196, 2.533], "birefringence": 0.507, "reflectance_below_the_gap": 0.15, "electronic_polarisability_Å3_per_formula_unit": 24.9, "electronic_permittivity_tensor": [[4.25, 0, 0.29], [0, 6.41, 0], [0.29, 0, 4.68]], "born_charges_e": [{"site": "Si", "mean": 2.29, "tensor": [[1.22, -0.06, 0.07], [-0.02, 4.2, -0.13], [0.04, -0.25, 1.45]]}, {"site": "Te", "mean": -0.8, "tensor": [[-0.2, 0, -0.12], [0, -1.55, 0], [-0.01, 0, -0.64]]}, {"site": "Se1", "mean": -1.25, "tensor": [[-0.9, 0, 0.07], [0, -2.28, 0], [-0.08, 0, -0.58]]}, {"site": "Se2", "mean": -1.28, "tensor": [[-0.4, 0, -0.25], [0, -2.23, 0], [-0.1, 0, -1.22]]}, {"site": "Se3", "mean": -1.25, "tensor": [[-0.94, 0, 0.16], [0, -2.35, 0], [0.11, 0, -0.45]]}]}, "structure": {"cell": {"a": 11.356, "b": 5.985, "c": 6.254, "beta": 122.02}, "sites": [["Si", "4b", 0, 0.2455, 0], ["Te", "2a", 0.3642, 0, 0.6309], ["Se", "2a", 0.1269, 0, 0.9208], ["Se", "2a", 0.6197, 0, 0.3191], ["Se", "2a", 0.88, 0, 0.0957]], "relaxed_in": "r²SCAN+rVV10", "starting_structure": "a calculated one from the Open Quantum Materials Database"}, "ground_state": {"method": "r²SCAN+rVV10", "program": "dft", "energy_above_hull_meV_per_atom": 31, "magnetic_order": "none"}, "notes_on_the_results": {"notes": ["Where the gap without exact exchange is narrow or closed, as it is here, HSE06's electronic permittivity can be far off."]}, "run_times": {"this_property": ["HSE06 single point (6 atoms, 3×3×3 k-mesh): 13 s on 16 vCPUs (AMD EPYC).", "HSE06 DFPT permittivity and Born charges with their ground state (6 atoms, 3×3×3 k-mesh, 6×6×6 k-mesh for the field's response in a reduced basis, 384-point k-mesh for the sum of the electric susceptibility, 2×2×2 k-mesh for the exact exchange in that response): 14 min on 32 vCPUs (AMD EPYC).", "Together these used 7.3 vCPU-hours."]}}